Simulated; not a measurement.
{"material": "Ta₂Co on Ge(110)", "family": "metallic compounds on silicon and germanium", "design": {"semiconductor": "Ge", "face": "(110)", "contact": "Ta2Co"}, "name": "Ta₂Co on Ge(110)", "semiconductor": "Ge", "semiconductor_face": "(110)", "contact": "Ta2Co", "contact_structure": "relaxed from COD 1524529", "contact_space_group": "I4/mcm", "spin": "none, so any magnetic order is left out", "terminating_element": null, "segregated_element": null, "method": "Periodic cells of alternating semiconductor and contact, each with two interfaces and its own orientation of the contact, which takes the strain. The learned potential PET-MAD chose each cell's endings and arrangement. Our DFT code then relaxed all but the semiconductor's middle in r²SCAN (PAW, 480 eV). A barrier joins r²SCAN's Fermi level to the bulk's HSE06 band edges through the electrostatic potential in that middle, with spin–orbit coupling in the valence edge. It and the interface energy are means of the cell's two interfaces. The interface energy is against the bulk semiconductor and the strained contact, whose strain energy is the learned potential's, at the chemical potentials given, which are in the middle of any range that is left free, and against the pure element for any added atoms. That with no reservoir has each cell at the potentials that favour it least, of those that the two crystals allow. A relaxation has settled once its forces are under 0.12 eV/Å and the next step promises under 0.03 eV, or once they are under 0.35 eV/Å and two steps have gained under 0.03 eV.", "check_against_measurements": {"summary": "This method failed its comparison with measurements on such contacts. Against published barriers of 12 compound contacts on Si and Ge, half of them sputtered nitrides and most with one reading, it was 0.30 eV off (root mean square). The difference between two contacts was 0.36 eV off, which is worse than the 0.26 eV of predicting none, and had the right sign in only 7 of 18 pairs that differ by 0.2 eV or more. Three of the nitrides, including the worst miss, had an amorphous layer at the interface, which the calculation lacks, but it fails without them too. SiGe and interface energies are unchecked. So these values are this method's, and aren't known to be a real contact's.", "properties": {}}, "known_limit": "In the comparison with measurements, six of the seven contacts on Ge whose electron barriers were calculated under 0.35 eV measure 0.49 to 0.60 eV. So a low calculated electron barrier on Ge, or a high one for holes, is probably not a real contact's.", "notes": ["every interface is clean and at 0 K; the search lets the outer 3 to 4 Å of each crystal mix, which for a reactive metal can take up most or all of the contact, as that may be only 11 Å thick", "the search is short and can miss the lowest arrangement, and the barriers have no image lowering or band bending", "the k-mesh is shifted to leave out the zone's centre, so states at a band's very edge aren't sampled; a negative barrier means that the Fermi level lies in the band, and its size is rough", "VASP supplied the band edges' small steps from the k-mesh to the true extrema, and the spin–orbit shift"], "caution": "Some of these results are doubtful; see the notes after them.", "electron_barrier_eV": 0.53, "hole_barrier_eV": 0.12, "hse06_band_gap_eV": 0.65, "interface_energy_J_per_m2": 0.97, "interface_energy_with_no_reservoir_J_per_m2": 1.1, "values_are": "means over the cells", "cells_without_a_result": 0, "barrier_standard_error_eV": 0.08, "barrier_standard_error_is": "from the 0.14 eV by which such a contact's cells usually scatter", "chemical_potentials_against_the_elements_eV": {"Ge": 0.0, "Ta": -0.14, "Co": -0.28}, "cells": [{"contact_face": "(001)", "contact_strains_percent": [-1.0, -6.7], "area_angstrom2": 68.3, "formula": "Co24Ge81Ta41", "electron_barrier_eV": 0.56, "hole_barrier_eV": 0.09, "interface_energy_J_per_m2": 0.72, "rough_electron_barriers_at_the_semiconductors_upper_and_lower_faces_from_the_field_in_its_middle_eV": [0.48, 0.64], "k_mesh": [6, 2, 1], "largest_force_eV_per_angstrom": 0.092, "relaxation_settled": true, "thickest_mixed_layer_angstrom": 0.6, "contact_atoms": 65, "contact_atoms_over_3.6_angstrom_from_the_semiconductors": 40, "structure_from_the_learned_potential": {"lattice_angstrom": [[0.0, 5.676, 0.0], [-12.04, 0.0, 0.0], [3.933, -2.782, 39.616]], "species": ["Co", "Co", "Co", "Co", "Ta", "Ta", "Ta", "Ta", "Ta", "Ta", "Ta", "Ta", "Co", "Co", "Co", "Co", "Ge", "Ge", "Ge", "Ge", "Ge", "Ge", "Ge", "Ge", "Ge", "Ge", "Ge", "Ge", "Ge", "Ge", "Ge", "Ge", "Ge", "Ge", "Ge", "Ge", "Ge", "Ge", "Ge", "Ge", "Ge", "Ge", "Ge", "Ge", "Ge", "Ge", "Ge", "Ge", "Ge", "Ge", "Ge", "Ge", "Ge", "Ge", "Ge", "Ge", "Ge", "Ge", "Ge", "Ge", "Ge", "Ge", "Ge", "Ge", "Ge", "Ge", "Ge", "Ge", "Ge", "Ge", "Ge", "Ge", "Ge", "Ge", "Ge", "Ge", "Ge", "Ge", "Ge", "Ge", "Ge", "Ge", "Ge", "Ge", "Ge", "Ge", "Ge", "Ge", "Ge", "Ge", "Ta", "Ge", "Ge", "Ge", "Ge", "Ge", "Ge", "Ge", "Co", "Co", "Co", "Co", "Ta", "Ta", "Ta", "Ta", "Ta", "Ta", "Ta", "Ta", "Co", "Co", "Co", "Co", "Ta", "Ta", "Ta", "Ta", "Ta", "Ta", "Ta", "Ta", "Co", "Co", "Co", "Co", "Ta", "Ta", "Ta", "Ta", "Ta", "Ta", "Ta", "Ta", "Co", "Co", "Co", "Co", "Ta", "Ta", "Ta", "Ta", "Ta", "Ta", "Ta", "Ta"], "cartesian_positions_angstrom": [[-9.024, 0.715, -16.004], [-5.989, 3.562, -15.937], [-0.016, 3.542, -15.938], [-3.004, 0.713, -15.902], [-9.999, 2.629, -14.774], [-8.047, 4.473, -14.774], [-7.013, 1.653, -14.697], [-11.032, 5.453, -14.698], [-2.007, 4.501, -14.612], [-3.997, 2.6, -14.609], [-4.992, 5.439, -14.586], [-1.014, 1.666, -14.584], [-9.025, 0.713, -13.434], [-12.021, 3.536, -13.324], [-6.024, 3.57, -13.324], [-3.002, 0.713, -13.267], [-7.055, 5.455, -12.484], [-10.989, 1.653, -12.48], [-0.812, 5.502, -12.41], [-5.191, 1.603, -12.408], [-8.11, 2.71, -12.438], [-9.928, 4.391, -12.447], [-2.056, 2.692, -12.249], [-3.946, 4.409, -12.253], [-10.107, 1.366, -10.124], [-7.952, 0.054, -10.128], [-5.878, 1.393, -9.99], [-3.944, 5.562, -9.992], [-2.071, 1.536, -9.99], [-0.138, 0.028, -9.985], [-10.04, 2.828, -8.098], [-8.017, 4.27, -8.099], [-5.987, 2.87, -8.024], [-0.033, 4.224, -8.025], [-2.03, 2.852, -7.96], [-3.99, 4.244, -7.961], [-2.007, 1.419, -6.02], [-10.033, 1.419, -6.02], [-6.02, 1.419, -6.02], [0.0, 0.0, -6.02], [-8.027, 0.0, -6.02], [-4.013, 0.0, -6.02], [0.0, 4.257, -4.013], [-8.027, 4.257, -4.013], [-4.013, 4.257, -4.013], [-10.033, 2.838, -4.013], [-6.02, 2.838, -4.013], [-2.007, 2.838, -4.013], [-10.033, 1.419, -2.007], [-6.02, 1.419, -2.007], [-2.007, 1.419, -2.007], [-8.027, 0.0, -2.007], [-4.013, 0.0, -2.007], [0.0, 0.0, -2.007], [-8.027, 4.257, 0.0], [-4.013, 4.257, 0.0], [0.0, 4.257, 0.0], [-6.02, 2.838, 0.0], [-2.007, 2.838, 0.0], [-10.033, 2.838, 0.0], [-6.02, 1.419, 2.007], [-2.007, 1.419, 2.007], [-10.033, 1.419, 2.007], [-4.013, 0.0, 2.007], [0.0, 0.0, 2.007], [-8.027, 0.0, 2.007], [-4.013, 4.257, 4.013], [0.0, 4.257, 4.013], [-8.027, 4.257, 4.013], [-2.007, 2.838, 4.013], [-10.033, 2.838, 4.013], [-6.02, 2.838, 4.013], [-2.007, 1.419, 6.02], [-10.033, 1.419, 6.02], [-6.02, 1.419, 6.02], [0.0, 0.0, 6.02], [-8.027, 0.0, 6.02], [-4.013, 0.0, 6.02], [-8.039, 4.206, 7.975], [-1.99, 2.873, 8.015], [-6.03, 2.849, 8.019], [-4.004, 4.246, 8.033], [-10.07, 2.853, 8.024], [-0.024, 4.328, 8.088], [-3.987, 0.095, 9.954], [-6.04, 1.387, 9.978], [-7.914, 5.491, 10.026], [-9.81, 1.533, 10.078], [-2.07, 1.606, 10.109], [-0.1, 0.02, 10.204], [-10.132, 5.505, 12.088], [-2.878, 2.761, 12.299], [-7.284, 4.468, 12.298], [-9.17, 2.739, 12.317], [-1.03, 4.519, 12.369], [-4.11, 5.539, 12.418], [-6.042, 1.66, 12.441], [-11.944, 1.569, 12.748], [-5.095, 3.616, 13.261], [-8.162, 0.775, 13.372], [-2.062, 0.765, 13.395], [-11.09, 3.661, 13.41], [-4.078, 1.737, 14.586], [-6.105, 5.497, 14.593], [-3.076, 4.559, 14.694], [-7.108, 2.684, 14.689], [-10.08, 1.694, 14.734], [-9.104, 4.553, 14.74], [-1.111, 2.681, 14.772], [-0.057, 5.478, 14.77], [-5.098, 3.615, 15.92], [-8.07, 0.781, 15.974], [-2.098, 0.765, 15.986], [-11.108, 3.582, 16.019], [-10.121, 5.525, 17.282], [-4.112, 5.528, 17.241], [-0.057, 1.678, 17.292], [-6.07, 1.697, 17.24], [-1.108, 4.516, 17.29], [-7.099, 4.539, 17.221], [-9.073, 2.69, 17.276], [-3.086, 2.679, 17.223], [-11.11, 3.604, 18.567], [-5.093, 3.611, 18.516], [-2.089, 0.778, 18.547], [-8.094, 0.763, 18.543], [-1.092, 2.686, 19.846], [-7.115, 2.689, 19.809], [-3.066, 4.528, 19.809], [-9.09, 4.528, 19.842], [-4.102, 1.69, 19.806], [-10.121, 1.688, 19.833], [-0.055, 5.52, 19.837], [-6.078, 5.525, 19.806], [-2.069, 0.76, 21.106], [-8.113, 0.778, 21.105], [-5.091, 3.609, 21.076], [-11.11, 3.606, 21.13], [-4.099, 5.532, 22.364], [-10.126, 5.52, 22.425], [-6.081, 1.686, 22.363], [-0.053, 1.693, 22.426], [-7.13, 4.519, 22.346], [-1.078, 4.533, 22.416], [-3.049, 2.694, 22.348], [-9.099, 2.678, 22.416]]}, "structure_relaxed_in_r2scan": {"lattice_angstrom": [[0.0, 5.676, 0.0], [-12.04, 0.0, 0.0], [3.942, -2.784, 39.63]], "species": ["Co", "Co", "Co", "Co", "Ta", "Ta", "Ta", "Ta", "Ta", "Ta", "Ta", "Ta", "Co", "Co", "Co", "Co", "Ge", "Ge", "Ge", "Ge", "Ge", "Ge", "Ge", "Ge", "Ge", "Ge", "Ge", "Ge", "Ge", "Ge", "Ge", "Ge", "Ge", "Ge", "Ge", "Ge", "Ge", "Ge", "Ge", "Ge", "Ge", "Ge", "Ge", "Ge", "Ge", "Ge", "Ge", "Ge", "Ge", "Ge", "Ge", "Ge", "Ge", "Ge", "Ge", "Ge", "Ge", "Ge", "Ge", "Ge", "Ge", "Ge", "Ge", "Ge", "Ge", "Ge", "Ge", "Ge", "Ge", "Ge", "Ge", "Ge", "Ge", "Ge", "Ge", "Ge", "Ge", "Ge", "Ge", "Ge", "Ge", "Ge", "Ge", "Ge", "Ge", "Ge", "Ge", "Ge", "Ge", "Ge", "Ta", "Ge", "Ge", "Ge", "Ge", "Ge", "Ge", "Ge", "Co", "Co", "Co", "Co", "Ta", "Ta", "Ta", "Ta", "Ta", "Ta", "Ta", "Ta", "Co", "Co", "Co", "Co", "Ta", "Ta", "Ta", "Ta", "Ta", "Ta", "Ta", "Ta", "Co", "Co", "Co", "Co", "Ta", "Ta", "Ta", "Ta", "Ta", "Ta", "Ta", "Ta", "Co", "Co", "Co", "Co", "Ta", "Ta", "Ta", "Ta", "Ta", "Ta", "Ta", "Ta"], "cartesian_positions_angstrom": [[-9.027, 0.715, -16.038], [-5.994, 3.567, -15.973], [-0.02, 3.537, -15.975], [-3.007, 0.71, -15.937], [-10.004, 2.626, -14.791], [-8.053, 4.476, -14.792], [-7.003, 1.628, -14.708], [-11.051, 5.477, -14.707], [-2.008, 4.498, -14.61], [-4.005, 2.601, -14.612], [-4.992, 5.43, -14.615], [-1.023, 1.672, -14.617], [-9.027, 0.714, -13.441], [-12.03, 3.534, -13.349], [-6.024, 3.567, -13.349], [-3.007, 0.713, -13.31], [-7.071, 5.435, -12.445], [-10.984, 1.665, -12.444], [-0.837, 5.506, -12.395], [-5.177, 1.596, -12.395], [-8.114, 2.732, -12.524], [-9.935, 4.368, -12.527], [-2.055, 2.673, -12.246], [-3.96, 4.427, -12.245], [-10.105, 1.366, -10.096], [-7.954, 0.057, -10.097], [-5.868, 1.363, -9.955], [-3.932, 5.547, -9.959], [-2.086, 1.552, -9.959], [-0.15, 0.059, -9.955], [-10.043, 2.831, -8.087], [-8.016, 4.266, -8.088], [-5.983, 2.873, -8.024], [-0.037, 4.223, -8.025], [-2.033, 2.857, -7.937], [-3.987, 4.239, -7.937], [-2.007, 1.419, -6.02], [-10.033, 1.419, -6.02], [-6.02, 1.419, -6.02], [0.0, 0.0, -6.02], [-8.027, 0.0, -6.02], [-4.013, 0.0, -6.02], [0.0, 4.257, -4.013], [-8.027, 4.257, -4.013], [-4.013, 4.257, -4.013], [-10.033, 2.838, -4.013], [-6.02, 2.838, -4.013], [-2.007, 2.838, -4.013], [-10.033, 1.419, -2.007], [-6.02, 1.419, -2.007], [-2.007, 1.419, -2.007], [-8.027, 0.0, -2.007], [-4.013, 0.0, -2.007], [0.0, 0.0, -2.007], [-8.027, 4.257, 0.0], [-4.013, 4.257, 0.0], [0.0, 4.257, 0.0], [-6.02, 2.838, 0.0], [-2.007, 2.838, 0.0], [-10.033, 2.838, 0.0], [-6.02, 1.419, 2.007], [-2.007, 1.419, 2.007], [-10.033, 1.419, 2.007], [-4.013, 0.0, 2.007], [0.0, 0.0, 2.007], [-8.027, 0.0, 2.007], [-4.013, 4.257, 4.013], [0.0, 4.257, 4.013], [-8.027, 4.257, 4.013], [-2.007, 2.838, 4.013], [-10.033, 2.838, 4.013], [-6.02, 2.838, 4.013], [-2.007, 1.419, 6.02], [-10.033, 1.419, 6.02], [-6.02, 1.419, 6.02], [0.0, 0.0, 6.02], [-8.027, 0.0, 6.02], [-4.013, 0.0, 6.02], [-8.051, 4.215, 7.975], [-2.003, 2.886, 7.994], [-6.043, 2.853, 8.019], [-4.018, 4.247, 8.026], [-10.084, 2.864, 7.998], [-0.036, 4.339, 8.078], [-3.994, 0.093, 9.941], [-6.056, 1.375, 9.969], [-7.933, 5.49, 10.027], [-9.83, 1.502, 10.028], [-2.086, 1.614, 10.064], [-0.092, 0.068, 10.156], [-10.118, 5.528, 12.09], [-2.86, 2.747, 12.301], [-7.296, 4.446, 12.299], [-9.19, 2.7, 12.333], [-0.997, 4.553, 12.387], [-4.075, 5.53, 12.409], [-6.05, 1.653, 12.437], [-11.953, 1.586, 12.71], [-5.075, 3.604, 13.285], [-8.146, 0.767, 13.396], [-2.069, 0.752, 13.433], [-11.074, 3.678, 13.412], [-4.079, 1.726, 14.599], [-6.089, 5.482, 14.598], [-3.076, 4.559, 14.715], [-7.098, 2.663, 14.708], [-10.093, 1.686, 14.752], [-9.071, 4.529, 14.733], [-1.104, 2.699, 14.769], [-0.05, 5.492, 14.785], [-5.088, 3.611, 15.956], [-8.081, 0.77, 15.998], [-2.084, 0.759, 16.015], [-11.094, 3.587, 16.038], [-10.13, 5.534, 17.274], [-4.116, 5.535, 17.248], [-0.049, 1.671, 17.283], [-6.052, 1.679, 17.236], [-1.116, 4.502, 17.309], [-7.111, 4.521, 17.224], [-9.053, 2.704, 17.286], [-3.064, 2.693, 17.226], [-11.099, 3.599, 18.572], [-5.088, 3.606, 18.518], [-2.08, 0.773, 18.552], [-8.092, 0.766, 18.544], [-1.094, 2.7, 19.839], [-7.113, 2.705, 19.805], [-3.053, 4.502, 19.808], [-9.074, 4.51, 19.834], [-4.105, 1.673, 19.806], [-10.125, 1.669, 19.855], [-0.045, 5.536, 19.859], [-6.066, 5.542, 19.804], [-2.071, 0.758, 21.106], [-8.101, 0.777, 21.102], [-5.088, 3.605, 21.074], [-11.102, 3.603, 21.129], [-4.098, 5.539, 22.368], [-10.137, 5.528, 22.409], [-6.074, 1.671, 22.371], [-0.031, 1.678, 22.411], [-7.143, 4.503, 22.353], [-1.088, 4.517, 22.427], [-3.03, 2.705, 22.353], [-9.081, 2.692, 22.428]]}}, {"contact_face": "(101)", "contact_strains_percent": [2.3, -6.7], "area_angstrom2": 91.1, "formula": "Co35Ge113Ta63", "electron_barrier_eV": 0.55, "hole_barrier_eV": 0.1, "interface_energy_J_per_m2": 0.95, "rough_electron_barriers_at_the_semiconductors_upper_and_lower_faces_from_the_field_in_its_middle_eV": [0.42, 0.69], "k_mesh": [4, 4, 1], "largest_force_eV_per_angstrom": 0.06, "relaxation_settled": true, "thickest_mixed_layer_angstrom": 2.0, "contact_atoms": 98, "contact_atoms_over_3.6_angstrom_from_the_semiconductors": 60, "structure_from_the_learned_potential": {"lattice_angstrom": [[8.027, 5.676, 0.0], [-8.027, 5.676, 0.0], [-4.006, 2.967, 43.378]], "species": ["Ta", "Ta", "Ta", "Ta", "Co", "Co", "Co", "Co", "Ta", "Ta", "Ta", "Ta", "Ta", "Ta", "Ta", "Ta", "Ge", "Co", "Co", "Co", "Ge", "Ta", "Co", "Ta", "Ge", "Ge", "Ge", "Ta", "Co", "Ge", "Ge", "Ge", "Ge", "Ge", "Ge", "Ge", "Ge", "Ge", "Ge", "Ge", "Ge", "Ge", "Ge", "Ge", "Ge", "Ge", "Ge", "Ge", "Ge", "Ge", "Ge", "Ge", "Ge", "Ge", "Ge", "Ge", "Ge", "Ge", "Ge", "Ge", "Ge", "Ge", "Ge", "Ge", "Ge", "Ge", "Ge", "Ge", "Ge", "Ge", "Ge", "Ge", "Ge", "Ge", "Ge", "Ge", "Ge", "Ge", "Ge", "Ge", "Ge", "Ge", "Ge", "Ge", "Ge", "Ge", "Ge", "Ge", "Ge", "Ge", "Ge", "Ge", "Ge", "Ge", "Ge", "Ge", "Ge", "Ge", "Ge", "Ge", "Ge", "Ge", "Ge", "Ge", "Ge", "Ge", "Ge", "Ge", "Ge", "Ge", "Ge", "Ge", "Ge", "Ge", "Ge", "Ge", "Ge", "Ge", "Ge", "Ge", "Ge", "Ge", "Ge", "Ge", "Ge", "Ge", "Ge", "Ge", "Ge", "Ge", "Co", "Co", "Ge", "Ge", "Ge", "Ge", "Ge", "Ge", "Ge", "Ta", "Ta", "Ta", "Ta", "Co", "Co", "Co", "Co", "Ta", "Ta", "Ta", "Ta", "Ta", "Ta", "Ta", "Ta", "Co", "Co", "Co", "Co", "Ta", "Ta", "Ta", "Ta", "Ta", "Ta", "Ta", "Ta", "Co", "Co", "Co", "Co", "Ta", "Ta", "Ta", "Ta", "Ta", "Ta", "Ta", "Ta", "Co", "Co", "Co", "Co", "Ta", "Ta", "Ta", "Ta", "Ta", "Ta", "Ta", "Ta", "Co", "Co", "Co", "Co", "Ta", "Ta", "Ta", "Ta", "Ta", "Ta", "Ta", "Ta", "Co", "Co", "Co", "Co", "Ta", "Ta", "Ta", "Ta"], "cartesian_positions_angstrom": [[3.605, 7.974, -16.107], [-6.455, 6.567, -16.051], [-2.457, 9.376, -16.053], [-0.446, 5.142, -15.982], [7.14, 5.648, -15.722], [1.085, 7.047, -15.706], [3.114, 2.813, -15.684], [-2.9, 4.197, -15.696], [-1.209, 2.379, -15.475], [0.787, 9.457, -15.45], [-3.217, 6.614, -15.456], [2.787, 5.207, -15.401], [5.157, 6.084, -14.204], [-4.933, 4.672, -14.121], [-0.945, 7.528, -14.125], [1.062, 3.285, -14.136], [2.392, 7.635, -13.789], [-1.181, 9.945, -13.745], [-5.321, 7.067, -13.688], [-3.265, 2.804, -13.645], [0.427, 0.39, -13.624], [4.393, 3.294, -13.476], [0.808, 5.76, -13.458], [-1.67, 4.632, -13.467], [-3.204, 6.52, -12.669], [2.952, 5.253, -12.534], [-1.3, 2.113, -12.515], [0.868, 9.315, -12.294], [-5.938, 5.627, -11.751], [2.328, 2.722, -11.741], [-4.312, 3.708, -11.607], [-1.717, 9.087, -11.58], [0.217, 4.125, -11.553], [-0.056, 6.867, -11.464], [3.912, 5.883, -10.258], [2.187, 7.722, -10.264], [6.23, 6.923, -10.202], [0.145, 11.003, -10.168], [-3.794, 5.562, -9.98], [-5.842, 6.997, -9.754], [-1.441, 6.369, -9.487], [-0.171, 4.44, -8.177], [4.012, 4.321, -8.181], [-1.965, 2.734, -8.113], [-1.967, 8.441, -8.102], [0.009, 9.907, -7.986], [2.002, 8.545, -7.978], [-3.972, 4.175, -7.957], [1.925, 2.978, -7.978], [2.007, 7.095, -6.02], [-2.007, 7.095, -6.02], [6.02, 7.095, -6.02], [-6.02, 7.095, -6.02], [-4.013, 5.676, -6.02], [0.0, 0.0, -6.02], [0.0, 5.676, -6.02], [4.013, 5.676, -6.02], [-4.013, 4.257, -4.013], [0.0, 9.932, -4.013], [0.0, 4.257, -4.013], [4.013, 4.257, -4.013], [-2.007, 8.514, -4.013], [2.007, 2.838, -4.013], [2.007, 8.514, -4.013], [-2.007, 2.838, -4.013], [-2.007, 7.095, -2.007], [-6.02, 7.095, -2.007], [2.007, 7.095, -2.007], [6.02, 7.095, -2.007], [-8.027, 5.676, -2.007], [4.013, 5.676, -2.007], [-4.013, 5.676, -2.007], [0.0, 5.676, -2.007], [0.0, 9.932, 0.0], [4.013, 4.257, 0.0], [-4.013, 4.257, 0.0], [0.0, 4.257, 0.0], [2.007, 2.838, 0.0], [-2.007, 2.838, 0.0], [-2.007, 8.514, 0.0], [2.007, 8.514, 0.0], [-6.02, 7.095, 2.007], [6.02, 7.095, 2.007], [-2.007, 7.095, 2.007], [2.007, 7.095, 2.007], [4.013, 5.676, 2.007], [0.0, 5.676, 2.007], [-8.027, 5.676, 2.007], [-4.013, 5.676, 2.007], [4.013, 4.257, 4.013], [0.0, 4.257, 4.013], [0.0, 9.932, 4.013], [-4.013, 4.257, 4.013], [-2.007, 2.838, 4.013], [2.007, 8.514, 4.013], [2.007, 2.838, 4.013], [-2.007, 8.514, 4.013], [6.02, 7.095, 6.02], [2.007, 7.095, 6.02], [-6.02, 7.095, 6.02], [-2.007, 7.095, 6.02], [0.0, 5.676, 6.02], [-4.013, 5.676, 6.02], [4.013, 5.676, 6.02], [0.0, 0.0, 6.02], [-2.016, 2.851, 7.986], [0.002, 4.237, 7.991], [2.018, 2.851, 7.993], [-4.032, 4.251, 8.006], [-2.009, 8.532, 8.051], [4.01, 4.288, 8.085], [1.998, 8.483, 8.087], [0.016, 9.951, 8.104], [-2.009, 1.42, 9.953], [-4.046, 5.674, 9.997], [2.003, 1.474, 10.0], [-0.001, 5.618, 9.997], [-1.989, 7.045, 10.027], [1.992, 7.059, 10.131], [4.015, 5.678, 10.147], [0.009, 0.031, 10.167], [-4.142, 4.139, 11.912], [2.044, 3.009, 11.918], [-2.086, 2.785, 11.96], [-0.052, 4.306, 12.088], [-1.575, 8.22, 12.127], [2.006, 8.249, 12.326], [3.958, 4.523, 12.39], [-0.187, 10.707, 12.609], [6.057, 6.598, 13.621], [0.168, 8.595, 13.624], [-2.198, 9.745, 13.649], [0.209, 6.193, 13.759], [-4.008, 5.603, 13.834], [2.089, 1.615, 13.877], [3.28, 6.081, 14.474], [-2.531, 7.642, 14.676], [1.353, 10.353, 14.818], [-0.602, 3.379, 14.839], [1.941, 7.98, 15.494], [3.854, 3.783, 15.561], [-0.102, 0.963, 15.587], [-2.094, 5.222, 15.668], [5.44, 5.714, 15.696], [-0.517, 7.14, 15.778], [-4.532, 4.271, 15.783], [1.517, 2.834, 15.834], [-0.918, 9.507, 16.144], [-2.896, 2.411, 16.221], [1.112, 5.186, 16.232], [-4.888, 6.639, 16.345], [3.418, 6.132, 17.496], [-2.588, 7.568, 17.552], [-6.638, 4.694, 17.562], [-0.607, 3.283, 17.601], [5.112, 4.286, 17.74], [3.112, 8.529, 17.756], [1.106, 1.438, 17.819], [-0.885, 5.721, 17.825], [6.661, 6.205, 18.103], [0.678, 7.63, 18.098], [2.673, 3.37, 18.147], [-3.356, 4.783, 18.168], [-0.886, 9.468, 19.435], [-2.899, 2.368, 19.444], [-4.895, 6.63, 19.472], [1.123, 5.214, 19.46], [2.69, 7.135, 19.758], [-7.35, 5.714, 19.781], [-1.316, 4.306, 19.803], [-3.315, 8.57, 19.775], [2.371, 9.522, 20.123], [0.366, 2.425, 20.147], [-1.647, 6.692, 20.139], [4.365, 5.278, 20.1], [0.67, 7.606, 21.406], [6.675, 6.183, 21.396], [-3.351, 4.766, 21.406], [2.679, 3.353, 21.407], [2.338, 5.746, 21.76], [0.325, 9.998, 21.752], [-1.678, 2.904, 21.763], [-3.677, 7.171, 21.767], [3.919, 7.66, 22.058], [-6.117, 6.242, 22.071], [-0.097, 4.829, 22.08], [-2.101, 9.086, 22.064], [2.342, 9.487, 23.393], [0.33, 2.394, 23.406], [-1.678, 6.655, 23.422], [4.344, 5.232, 23.405], [5.918, 7.148, 23.71], [-4.107, 5.738, 23.711], [1.91, 4.311, 23.715], [-0.104, 8.568, 23.709], [-2.442, 3.872, 24.063], [-4.446, 8.13, 24.068], [1.567, 6.706, 24.067], [-0.436, 10.963, 24.054], [3.879, 7.62, 25.331], [-6.147, 6.204, 25.322], [-0.136, 4.793, 25.347], [-2.138, 9.045, 25.354], [5.565, 5.758, 25.695], [-4.458, 4.345, 25.681], [1.552, 2.911, 25.703], [-0.472, 7.186, 25.714], [-0.882, 2.017, 26.007], [-2.904, 6.286, 26.037], [3.122, 4.833, 26.018], [1.137, 9.089, 25.99]]}, "structure_relaxed_in_r2scan": {"lattice_angstrom": [[8.027, 5.676, 0.0], [-8.027, 5.676, 0.0], [-3.99, 2.907, 43.415]], "species": ["Ta", "Ta", "Ta", "Ta", "Co", "Co", "Co", "Co", "Ta", "Ta", "Ta", "Ta", "Ta", "Ta", "Ta", "Ta", "Ge", "Co", "Co", "Co", "Ge", "Ta", "Co", "Ta", "Ge", "Ge", "Ge", "Ta", "Co", "Ge", "Ge", "Ge", "Ge", "Ge", "Ge", "Ge", "Ge", "Ge", "Ge", "Ge", "Ge", "Ge", "Ge", "Ge", "Ge", "Ge", "Ge", "Ge", "Ge", "Ge", "Ge", "Ge", "Ge", "Ge", "Ge", "Ge", "Ge", "Ge", "Ge", "Ge", "Ge", "Ge", "Ge", "Ge", "Ge", "Ge", "Ge", "Ge", "Ge", "Ge", "Ge", "Ge", "Ge", "Ge", "Ge", "Ge", "Ge", "Ge", "Ge", "Ge", "Ge", "Ge", "Ge", "Ge", "Ge", "Ge", "Ge", "Ge", "Ge", "Ge", "Ge", "Ge", "Ge", "Ge", "Ge", "Ge", "Ge", "Ge", "Ge", "Ge", "Ge", "Ge", "Ge", "Ge", "Ge", "Ge", "Ge", "Ge", "Ge", "Ge", "Ge", "Ge", "Ge", "Ge", "Ge", "Ge", "Ge", "Ge", "Ge", "Ge", "Ge", "Ge", "Ge", "Ge", "Ge", "Ge", "Ge", "Ge", "Ge", "Ge", "Co", "Co", "Ge", "Ge", "Ge", "Ge", "Ge", "Ge", "Ge", "Ta", "Ta", "Ta", "Ta", "Co", "Co", "Co", "Co", "Ta", "Ta", "Ta", "Ta", "Ta", "Ta", "Ta", "Ta", "Co", "Co", "Co", "Co", "Ta", "Ta", "Ta", "Ta", "Ta", "Ta", "Ta", "Ta", "Co", "Co", "Co", "Co", "Ta", "Ta", "Ta", "Ta", "Ta", "Ta", "Ta", "Ta", "Co", "Co", "Co", "Co", "Ta", "Ta", "Ta", "Ta", "Ta", "Ta", "Ta", "Ta", "Co", "Co", "Co", "Co", "Ta", "Ta", "Ta", "Ta", "Ta", "Ta", "Ta", "Ta", "Co", "Co", "Co", "Co", "Ta", "Ta", "Ta", "Ta"], "cartesian_positions_angstrom": [[3.602, 8.0, -16.11], [-6.479, 6.58, -16.058], [-2.465, 9.394, -16.055], [-0.451, 5.166, -15.983], [7.119, 5.667, -15.705], [1.066, 7.05, -15.712], [3.135, 2.819, -15.696], [-2.88, 4.214, -15.705], [-1.194, 2.403, -15.458], [0.773, 9.452, -15.437], [-3.248, 6.608, -15.448], [2.79, 5.225, -15.413], [5.128, 6.145, -14.198], [-4.943, 4.655, -14.122], [-0.986, 7.558, -14.105], [1.096, 3.267, -14.139], [2.424, 7.628, -13.789], [-1.226, 9.997, -13.728], [-5.311, 7.068, -13.698], [-3.231, 2.839, -13.617], [0.46, 0.388, -13.592], [4.402, 3.322, -13.468], [0.799, 5.797, -13.46], [-1.619, 4.663, -13.435], [-3.202, 6.532, -12.688], [2.954, 5.295, -12.56], [-1.274, 2.144, -12.497], [0.867, 9.255, -12.32], [-5.952, 5.667, -11.74], [2.384, 2.69, -11.746], [-4.363, 3.748, -11.604], [-1.714, 9.148, -11.542], [0.283, 4.113, -11.538], [-0.095, 6.889, -11.445], [3.914, 5.927, -10.252], [2.175, 7.748, -10.262], [6.272, 6.922, -10.195], [0.151, 10.949, -10.207], [-3.754, 5.544, -9.94], [-5.812, 6.975, -9.749], [-1.427, 6.39, -9.455], [-0.182, 4.428, -8.159], [4.016, 4.314, -8.19], [-1.971, 2.732, -8.098], [-1.96, 8.453, -8.087], [0.009, 9.921, -7.989], [1.984, 8.546, -7.964], [-3.986, 4.152, -7.937], [1.932, 2.98, -7.987], [2.007, 7.095, -6.02], [-2.007, 7.095, -6.02], [6.02, 7.095, -6.02], [-6.02, 7.095, -6.02], [-4.013, 5.676, -6.02], [0.0, 0.0, -6.02], [0.0, 5.676, -6.02], [4.013, 5.676, -6.02], [-4.013, 4.257, -4.013], [0.0, 9.932, -4.013], [0.0, 4.257, -4.013], [4.013, 4.257, -4.013], [-2.007, 8.514, -4.013], [2.007, 2.838, -4.013], [2.007, 8.514, -4.013], [-2.007, 2.838, -4.013], [-2.007, 7.095, -2.007], [-6.02, 7.095, -2.007], [2.007, 7.095, -2.007], [6.02, 7.095, -2.007], [-8.027, 5.676, -2.007], [4.013, 5.676, -2.007], [-4.013, 5.676, -2.007], [0.0, 5.676, -2.007], [0.0, 9.932, 0.0], [4.013, 4.257, 0.0], [-4.013, 4.257, 0.0], [0.0, 4.257, 0.0], [2.007, 2.838, 0.0], [-2.007, 2.838, 0.0], [-2.007, 8.514, 0.0], [2.007, 8.514, 0.0], [-6.02, 7.095, 2.007], [6.02, 7.095, 2.007], [-2.007, 7.095, 2.007], [2.007, 7.095, 2.007], [4.013, 5.676, 2.007], [0.0, 5.676, 2.007], [-8.027, 5.676, 2.007], [-4.013, 5.676, 2.007], [4.013, 4.257, 4.013], [0.0, 4.257, 4.013], [0.0, 9.932, 4.013], [-4.013, 4.257, 4.013], [-2.007, 2.838, 4.013], [2.007, 8.514, 4.013], [2.007, 2.838, 4.013], [-2.007, 8.514, 4.013], [6.02, 7.095, 6.02], [2.007, 7.095, 6.02], [-6.02, 7.095, 6.02], [-2.007, 7.095, 6.02], [0.0, 5.676, 6.02], [-4.013, 5.676, 6.02], [4.013, 5.676, 6.02], [0.0, 0.0, 6.02], [-2.025, 2.856, 7.973], [0.003, 4.22, 7.975], [2.015, 2.834, 7.997], [-4.038, 4.254, 8.002], [-2.013, 8.528, 8.036], [4.006, 4.266, 8.06], [1.998, 8.488, 8.08], [0.008, 9.933, 8.085], [-2.035, 1.434, 9.934], [-4.061, 5.653, 10.01], [1.993, 1.457, 10.012], [-0.003, 5.618, 9.956], [-2.002, 7.024, 9.99], [1.991, 7.048, 10.111], [4.01, 5.666, 10.103], [-0.022, 0.04, 10.11], [-4.142, 4.116, 11.929], [2.017, 3.003, 11.923], [-2.077, 2.797, 11.948], [-0.066, 4.33, 12.051], [-1.57, 8.175, 12.119], [2.023, 8.165, 12.364], [3.928, 4.517, 12.336], [-0.302, 10.594, 12.491], [6.187, 6.618, 13.612], [0.159, 8.587, 13.629], [-2.258, 9.713, 13.592], [0.172, 6.198, 13.789], [-4.054, 5.583, 13.86], [2.11, 1.669, 13.921], [3.228, 6.131, 14.282], [-2.54, 7.674, 14.672], [1.344, 10.36, 14.737], [-0.604, 3.392, 14.837], [1.932, 8.007, 15.528], [3.851, 3.872, 15.515], [-0.027, 0.994, 15.605], [-2.083, 5.254, 15.648], [5.436, 5.746, 15.632], [-0.538, 7.181, 15.797], [-4.529, 4.261, 15.783], [1.545, 2.901, 15.846], [-0.902, 9.586, 16.106], [-2.873, 2.445, 16.188], [1.129, 5.232, 16.234], [-4.853, 6.68, 16.351], [3.43, 6.171, 17.474], [-2.553, 7.613, 17.541], [-6.603, 4.727, 17.543], [-0.582, 3.337, 17.587], [5.097, 4.321, 17.713], [3.117, 8.56, 17.771], [1.114, 1.477, 17.823], [-0.904, 5.751, 17.832], [6.664, 6.241, 18.078], [0.671, 7.67, 18.108], [2.684, 3.402, 18.155], [-3.343, 4.809, 18.157], [-0.896, 9.492, 19.431], [-2.898, 2.375, 19.441], [-4.888, 6.634, 19.474], [1.115, 5.232, 19.463], [2.689, 7.154, 19.76], [-7.34, 5.725, 19.774], [-1.321, 4.32, 19.805], [-3.312, 8.594, 19.774], [2.367, 9.542, 20.152], [0.374, 2.447, 20.152], [-1.641, 6.718, 20.165], [4.37, 5.3, 20.108], [0.677, 7.603, 21.424], [6.685, 6.186, 21.391], [-3.344, 4.763, 21.42], [2.686, 3.358, 21.411], [2.352, 5.744, 21.767], [0.336, 9.999, 21.762], [-1.666, 2.904, 21.771], [-3.669, 7.178, 21.774], [3.922, 7.667, 22.085], [-6.11, 6.255, 22.098], [-0.098, 4.833, 22.1], [-2.095, 9.1, 22.09], [2.347, 9.471, 23.403], [0.332, 2.377, 23.419], [-1.673, 6.639, 23.435], [4.352, 5.216, 23.414], [5.924, 7.128, 23.728], [-4.099, 5.731, 23.738], [1.908, 4.292, 23.733], [-0.09, 8.551, 23.731], [-2.446, 3.854, 24.089], [-4.434, 8.123, 24.092], [1.584, 6.687, 24.096], [-0.42, 10.952, 24.073], [3.889, 7.589, 25.372], [-6.129, 6.175, 25.355], [-0.134, 4.749, 25.364], [-2.118, 9.014, 25.371], [5.57, 5.715, 25.71], [-4.463, 4.317, 25.71], [1.562, 2.887, 25.732], [-0.46, 7.155, 25.74], [-0.89, 1.983, 26.048], [-2.885, 6.257, 26.084], [3.13, 4.812, 26.05], [1.15, 9.061, 26.037]]}}, {"contact_face": "(101)", "contact_strains_percent": [2.2, -6.7], "area_angstrom2": 45.6, "formula": "Co17Ge50Ta27", "electron_barrier_eV": 0.47, "hole_barrier_eV": 0.18, "interface_energy_J_per_m2": 1.25, "rough_electron_barriers_at_the_semiconductors_upper_and_lower_faces_from_the_field_in_its_middle_eV": [0.3, 0.65], "depth_of_the_deepest_atom_whose_bonding_differs_from_the_bulks_angstrom": 4.1, "k_mesh": [6, 4, 1], "largest_force_eV_per_angstrom": 0.03, "relaxation_settled": true, "thickest_mixed_layer_angstrom": 1.9, "contact_atoms": 44, "contact_atoms_over_3.6_angstrom_from_the_semiconductors": 24, "structure_from_the_learned_potential": {"lattice_angstrom": [[0.0, 5.676, 0.0], [-8.027, 0.0, 0.0], [2.042, 2.046, 37.616]], "species": ["Ta", "Ta", "Co", "Co", "Ta", "Ta", "Ta", "Ta", "Co", "Co", "Ta", "Ta", "Ge", "Ge", "Ge", "Co", "Ge", "Ge", "Ge", "Co", "Ge", "Ge", "Ge", "Ge", "Ge", "Ge", "Ge", "Ge", "Ge", "Ge", "Ge", "Ge", "Ge", "Ge", "Ge", "Ge", "Ge", "Ge", "Ge", "Ge", "Ge", "Ge", "Ge", "Ge", "Ge", "Ge", "Ge", "Ge", "Ge", "Ge", "Ge", "Ge", "Ge", "Ge", "Ge", "Ge", "Ge", "Ge", "Ge", "Ge", "Ge", "Co", "Ge", "Ge", "Ta", "Co", "Co", "Ge", "Ta", "Ta", "Ta", "Ta", "Co", "Co", "Ta", "Ta", "Ta", "Ta", "Co", "Co", "Ta", "Ta", "Ta", "Ta", "Co", "Co", "Ta", "Ta", "Ta", "Ta", "Co", "Co", "Ta", "Ta"], "cartesian_positions_angstrom": [[-7.477, 2.703, -16.025], [-3.452, 5.545, -15.935], [-1.887, 1.802, -15.639], [-5.912, 4.625, -15.603], [-0.355, 5.487, -15.352], [-4.29, 2.71, -15.356], [-5.889, 0.847, -14.04], [-1.88, 3.67, -13.91], [-0.181, 1.795, -13.83], [-4.316, 4.709, -13.612], [-6.732, 3.702, -13.358], [-2.636, 0.874, -13.316], [-4.387, 2.65, -12.618], [-0.35, 5.48, -12.552], [-0.7, 2.246, -11.62], [-4.74, 6.345, -11.481], [-3.108, 4.678, -11.44], [-6.509, 5.047, -10.771], [-6.416, 2.311, -10.678], [-2.81, 2.427, -10.874], [-4.102, 0.978, -9.272], [-1.965, 3.913, -9.132], [-1.715, 1.577, -8.593], [-0.049, 5.365, -8.651], [-5.671, 2.58, -8.214], [-4.091, 4.474, -8.064], [-6.02, 1.419, -6.02], [-2.007, 1.419, -6.02], [-4.013, 0.0, -6.02], [0.0, 0.0, -6.02], [-4.013, 4.257, -4.013], [0.0, 4.257, -4.013], [-2.007, 2.838, -4.013], [-6.02, 2.838, -4.013], [-2.007, 1.419, -2.007], [-6.02, 1.419, -2.007], [0.0, 0.0, -2.007], [-4.013, 0.0, -2.007], [0.0, 4.257, 0.0], [-4.013, 4.257, 0.0], [-6.02, 2.838, 0.0], [-2.007, 2.838, 0.0], [-6.02, 1.419, 2.007], [-2.007, 1.419, 2.007], [-4.013, 0.0, 2.007], [0.0, 0.0, 2.007], [-4.013, 4.257, 4.013], [0.0, 4.257, 4.013], [-2.007, 2.838, 4.013], [-6.02, 2.838, 4.013], [-2.007, 1.419, 6.02], [-6.02, 1.419, 6.02], [0.0, 0.0, 6.02], [-4.013, 0.0, 6.02], [-2.235, 2.949, 7.976], [0.038, 4.107, 7.984], [-5.96, 2.687, 8.091], [-4.226, 4.434, 8.147], [-5.12, 0.816, 9.712], [-2.44, 1.602, 10.026], [-7.357, 5.276, 10.081], [-1.251, 3.769, 10.088], [-3.591, 4.441, 10.834], [0.017, 1.916, 10.922], [-1.409, 5.621, 11.863], [-3.888, 0.981, 11.825], [-7.546, 3.826, 12.007], [-5.276, 2.953, 12.026], [-2.096, 2.862, 12.519], [-6.134, 0.094, 12.537], [-3.671, 4.745, 13.785], [-7.736, 1.912, 13.806], [-2.161, 0.976, 14.061], [-6.121, 3.855, 14.085], [-0.525, 4.725, 14.411], [-4.538, 1.908, 14.407], [-2.137, 2.913, 15.703], [-6.14, 0.083, 15.698], [-0.563, 0.99, 16.043], [-4.561, 3.825, 16.048], [-2.984, 0.077, 16.407], [-6.993, 2.925, 16.402], [-0.565, 4.755, 17.682], [-4.578, 1.918, 17.682], [-7.005, 0.998, 18.021], [-2.989, 3.832, 18.026], [-1.404, 1.917, 18.357], [-5.412, 4.758, 18.355], [-2.994, 0.087, 19.653], [-7.023, 2.918, 19.648], [-1.414, 3.827, 19.999], [-5.424, 1.002, 19.996], [-3.82, 2.906, 20.343], [-7.876, 0.083, 20.337]]}, "structure_relaxed_in_r2scan": {"lattice_angstrom": [[0.0, 5.676, 0.0], [-8.027, 0.0, 0.0], [2.049, 2.07, 37.586]], "species": ["Ta", "Ta", "Co", "Co", "Ta", "Ta", "Ta", "Ta", "Co", "Co", "Ta", "Ta", "Ge", "Ge", "Ge", "Co", "Ge", "Ge", "Ge", "Co", "Ge", "Ge", "Ge", "Ge", "Ge", "Ge", "Ge", "Ge", "Ge", "Ge", "Ge", "Ge", "Ge", "Ge", "Ge", "Ge", "Ge", "Ge", "Ge", "Ge", "Ge", "Ge", "Ge", "Ge", "Ge", "Ge", "Ge", "Ge", "Ge", "Ge", "Ge", "Ge", "Ge", "Ge", "Ge", "Ge", "Ge", "Ge", "Ge", "Ge", "Ge", "Co", "Ge", "Ge", "Ta", "Co", "Co", "Ge", "Ta", "Ta", "Ta", "Ta", "Co", "Co", "Ta", "Ta", "Ta", "Ta", "Co", "Co", "Ta", "Ta", "Ta", "Ta", "Co", "Co", "Ta", "Ta", "Ta", "Ta", "Co", "Co", "Ta", "Ta"], "cartesian_positions_angstrom": [[-7.459, 2.687, -16.0], [-3.457, 5.514, -15.919], [-1.89, 1.78, -15.651], [-5.926, 4.614, -15.604], [-0.365, 5.448, -15.333], [-4.33, 2.671, -15.318], [-5.897, 0.832, -14.04], [-1.877, 3.629, -13.895], [-0.179, 1.737, -13.848], [-4.322, 4.689, -13.621], [-6.734, 3.679, -13.309], [-2.644, 0.862, -13.342], [-4.393, 2.627, -12.575], [-0.404, 5.444, -12.493], [-0.676, 2.272, -11.644], [-4.707, 6.327, -11.459], [-3.128, 4.648, -11.443], [-6.5, 5.063, -10.75], [-6.408, 2.274, -10.649], [-2.758, 2.451, -10.852], [-4.071, 0.945, -9.263], [-1.918, 3.896, -9.098], [-1.667, 1.572, -8.578], [-0.033, 5.356, -8.636], [-5.59, 2.571, -8.215], [-4.065, 4.471, -8.051], [-6.02, 1.419, -6.02], [-2.007, 1.419, -6.02], [-4.013, 0.0, -6.02], [0.0, 0.0, -6.02], [-4.013, 4.257, -4.013], [0.0, 4.257, -4.013], [-2.007, 2.838, -4.013], [-6.02, 2.838, -4.013], [-2.007, 1.419, -2.007], [-6.02, 1.419, -2.007], [0.0, 0.0, -2.007], [-4.013, 0.0, -2.007], [0.0, 4.257, 0.0], [-4.013, 4.257, 0.0], [-6.02, 2.838, 0.0], [-2.007, 2.838, 0.0], [-6.02, 1.419, 2.007], [-2.007, 1.419, 2.007], [-4.013, 0.0, 2.007], [0.0, 0.0, 2.007], [-4.013, 4.257, 4.013], [0.0, 4.257, 4.013], [-2.007, 2.838, 4.013], [-6.02, 2.838, 4.013], [-2.007, 1.419, 6.02], [-6.02, 1.419, 6.02], [0.0, 0.0, 6.02], [-4.013, 0.0, 6.02], [-2.227, 2.935, 8.002], [0.034, 4.116, 7.981], [-5.971, 2.674, 8.114], [-4.217, 4.408, 8.143], [-5.091, 0.814, 9.719], [-2.408, 1.571, 10.032], [-7.34, 5.244, 10.061], [-1.258, 3.773, 10.112], [-3.548, 4.486, 10.879], [0.108, 1.949, 10.882], [-1.346, 5.638, 11.837], [-3.852, 1.01, 11.868], [-7.525, 3.853, 12.035], [-5.276, 2.963, 11.994], [-2.059, 2.858, 12.504], [-6.125, 0.118, 12.452], [-3.662, 4.757, 13.748], [-7.71, 1.905, 13.775], [-2.165, 0.984, 14.081], [-6.11, 3.878, 14.055], [-0.543, 4.738, 14.362], [-4.564, 1.924, 14.388], [-2.123, 2.935, 15.683], [-6.134, 0.1, 15.666], [-0.572, 0.993, 16.042], [-4.56, 3.842, 16.036], [-3.01, 0.091, 16.386], [-7.006, 2.934, 16.371], [-0.556, 4.741, 17.662], [-4.573, 1.918, 17.654], [-7.01, 0.985, 18.004], [-2.995, 3.829, 18.005], [-1.422, 1.895, 18.352], [-5.433, 4.749, 18.343], [-2.989, 0.085, 19.641], [-7.009, 2.916, 19.616], [-1.416, 3.818, 19.969], [-5.429, 1.007, 19.969], [-3.835, 2.91, 20.326], [-7.894, 0.077, 20.334]]}}], "notes_on_the_results": {"notes": ["at hole barriers under 0.02 eV the Fermi level is inside r²SCAN's own valence band, whose holes may hold the barrier up", "in 2 of its 3 cells the two crystals have mixed, so the interface isn't abrupt: the barrier there is that of the mixed layer found, and not of the contact's own crystal and face, and the interface energy includes the heat of that reaction, as far as this thin cell and short search let it go", "the search could add or remove atoms at the chemical potentials given, as if from a reservoir, and the interface energy includes what that gained; had the two crystals been their only source, with pure elements left over, the same cells would give 1.10 J/m², or less if those elements reacted in turn"]}, "run_times": ["structure search with the learned potential PET-MAD, 3 runs (94 to 211 atoms): 467 to 1,227 s each on 16 vCPUs (AMD EPYC).", "r²SCAN relaxation in our DFT code, 2 runs (94 to 146 atoms): 189 to 276 s each on 16 vCPUs (Intel Xeon).", "r²SCAN single point in our DFT code (146 atoms): 1,035 s on 16 vCPUs (AMD EPYC).", "r²SCAN relaxation in our DFT code (211 atoms): 287 s on 60 vCPUs (AMD EPYC).", "r²SCAN single point in our DFT code (211 atoms): 361 s on 60 vCPUs (AMD EPYC).", "r²SCAN single point in our DFT code (94 atoms): 140 s on 16 vCPUs (AMD EPYC)."]}